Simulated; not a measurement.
{"formula": "Cs2Ti2S9", "space_group": "R3", "property": "relaxed structure and formation energy", "method": {"name": "r²SCAN+rVV10", "program": "dft"}, "notes": ["A learned potential took the relaxation's first steps, and DFT finished it. No distortion of lower symmetry was looked for, except any that an order of spins or orbitals brings, so the crystal may be unstable against one.", "The hull is built from a list of measured and predicted phases of these elements, in the same method. Most of those were relaxed by a learned potential and then loosely by DFT, which in a few left the potential's cell as it was.", "In our tests the cohesive energies of 22 transition metals missed by 0.4 eV per atom on average, and a compound carries its elements' errors in proportion.", "A label such as Cs1 counts that element's sites, in the structure's order.", "The formation energy is relative to bcc Cs, ω-Ti (lower in r²SCAN+rVV10 than its usual form) and orthorhombic S₈.", "Our list of phases has no other structure of this formula, so none was compared.", "The gap in r²SCAN+rVV10 is typically 20 to 30% too narrow, by our tests."], "structure": {"cell": {"a": 13.528, "c": 19.827}, "sites": [["Cs", "3a", 0, 0, 0], ["Cs", "3a", 0, 0, 0.2342], ["Cs", "3a", 0, 0, 0.5725], ["Cs", "9b", 0.0158, 0.642, 0.4328], ["Ti", "9b", 0.0199, 0.3786, 0.8827], ["Ti", "9b", 0.0201, 0.3418, 0.0455], ["S", "9b", 0.0091, 0.1781, 0.7118], ["S", "9b", 0.0161, 0.4815, 0.6172], ["S", "9b", 0.0244, 0.2013, 0.8792], ["S", "9b", 0.0397, 0.4674, 0.302], ["S", "9b", 0.0573, 0.2453, 0.4693], ["S", "9b", 0.0738, 0.5226, 0.9672], ["S", "9b", 0.1373, 0.4684, 0.7871], ["S", "9b", 0.1603, 0.7755, 0.2352], ["S", "9b", 0.1815, 0.0625, 0.4072]], "relaxed_in": "r²SCAN+rVV10", "before_relaxation": {"source": "a measured one from the Crystallography Open Database", "space_group": "R3", "cell": {"a": 13.52, "c": 19.784}, "sites": [["Cs", "3a", 0, 0, 0], ["Cs", "3a", 0, 0, 0.2347], ["Cs", "3a", 0, 0, 0.574], ["Cs", "9b", 0.014, 0.6405, 0.434], ["Ti", "9b", 0.0193, 0.3782, 0.883], ["Ti", "9b", 0.021, 0.3427, 0.0459], ["S", "9b", 0.0083, 0.1782, 0.7126], ["S", "9b", 0.0146, 0.4812, 0.6174], ["S", "9b", 0.0251, 0.2017, 0.8796], ["S", "9b", 0.0394, 0.4673, 0.3026], ["S", "9b", 0.0587, 0.2458, 0.4696], ["S", "9b", 0.0735, 0.523, 0.9673], ["S", "9b", 0.1368, 0.469, 0.7873], ["S", "9b", 0.1615, 0.7753, 0.2355], ["S", "9b", 0.1808, 0.0622, 0.4081]]}}, "values": {"formation_energy_eV_per_atom": -1.158, "energy_above_hull_meV_per_atom": 4, "cohesive_energy_eV_per_atom": 4.16, "band_gap_eV": 1.24, "gap_is_direct": true, "least_direct_gap_eV": 1.24, "density_g_per_cm3": 3.09, "volume_Å3_per_atom": 26.86, "magnetic_order": "none", "dimensions_of_bonding": 3, "is_polar": true, "nearest_neighbours_Å": {"S–S": 2.06, "Ti–S": 2.36, "Cs–S": 3.32}, "neighbours": {"Cs1": "9 S (3 at 3.52, 3 at 3.58 and 3 at 3.86 Å) [3 more S at 4.47 Å]", "Cs2": "9 S (3 at 3.32, 3 at 3.49 and 3 at 4.05 Å) [3 more S at 4.23 Å]", "Cs3": "15 S at 3.33 to 3.93 Å", "Cs4": "13 S at 3.49 to 4.35 Å [1 more S at 4.65 Å]", "Ti1 and Ti2": "7 S at 2.36 to 2.67 Å [distorted TiS₇ pentagonal bipyramid]", "S1 and S9": "1 S at 2.07 Å, 1 Ti at 2.39 to 2.43 Å (S–S–Ti 64°) and 3 Cs at 3.49 to 4.05 Å", "S2": "1 S at 2.07 Å, 2 Ti at 2.46 and 2.54 Å and 4 Cs at 3.86 to 4.25 Å", "S3 and S8": "1 S at 2.06 to 2.07 Å, 1 Ti at 2.39 to 2.43 Å (S–S–Ti 64 to 66°) and 2 Cs at 3.33 to 3.87 Å", "S4 and S5": "1 S at 2.07 Å, 2 Ti at 2.39 to 2.62 Å and 2 Cs at 3.61 to 3.73 Å", "S6": "1 S at 2.06 Å, 2 Ti at 2.39 and 2.67 Å and 2 Cs at 3.32 and 3.87 Å", "S7": "2 Ti at 2.36 and 2.38 Å (92° apart) and 4 Cs (3 at 3.49 to 3.61 and 1 at 4.22 Å)"}, "shortest_distances_of_other_pairs_Å": {"Ti–Ti": 3.27}, "lowest_mixture_of_other_formulas": [{"formula": "Cs4Ti3S14", "space_group": "C2/c", "share_of_atoms": 0.808, "formation_energy_eV_per_atom": -1.217, "structure_is_from": "the Materials Project"}, {"formula": "TiS3", "space_group": "P2_1/m", "share_of_atoms": 0.154, "formation_energy_eV_per_atom": -1.161, "structure_is_from": "the Materials Project"}, {"formula": "S", "share_of_atoms": 0.038}], "energy_above_that_mixture_meV_per_atom": 4}, "measured": ["Measured at 153 K: a = 13.520 Å and c = 19.784 Å (Huang and Ibers, Inorganic Chemistry, 2001; COD 4319306). The relaxed volume is 0.3% larger. In the measured cell, the relaxed fractional coordinates put every atom within 0.03 Å of its measured place.", "Measured: volume 26.77 Å³/atom (153 K, diffraction)."], "notes_on_the_results": {"notes": ["Through its 7 S, each Ti shares a face with 1 Ti, and an edge with 1 Ti. That count leaves out Cs.", "The relaxed crystal is itself among the listed phases, one from the Materials Project, and the Materials Project or the COD lists a sample in its space group.", "No lower state came from starting with parallel or opposed spins.", "The band gap is direct, at Γ. The valence bands are as high at the zone-boundary point k = (0, 0.5, 1), to within 0.01 eV. Here k is in the reciprocal axes of the conventional cell."], "on_the_method": {"known_error": "On compounds with a large volume per atom in our tests, it missed measured formation enthalpies by 0.06 eV per atom and volumes by 1.7% on average. Its competing phases and elements may have used any of our builds. Put on one zero, their energies agreed within 0.13 meV per atom in nine of ten, but about one magnetic run in fifty ended in another state."}}, "run_times": {"relaxation_and_ground_state": ["The learned potential PET-MAD, first guess at the structure, which DFT may not use (39 atoms): 12 s on 4 vCPUs (AMD EPYC).", "r²SCAN+rVV10 single point, 3 runs (39 atoms): from 12 s (9 k-points, spin-polarised, light settings) to 27 s (3×3×3 k-mesh, spin-polarised) on 16 vCPUs (AMD EPYC), summing to 54 s.", "r²SCAN+rVV10 single point (39 atoms, 9 k-points, light settings): 19 s on 4 vCPUs (AMD EPYC).", "r²SCAN+rVV10 relaxation (39 atoms, 3×3×3 k-mesh, 10 steps): 34 s on 16 vCPUs (AMD EPYC).", "r²SCAN+rVV10 single point with band energies, 2 runs (39 atoms, 3×3×3 k-mesh): 26 s (bands at 29 k-points) and 46 s (bands at 34 k-points) on 16 vCPUs (AMD EPYC).", "Together these used 45 vCPU-minutes."]}}